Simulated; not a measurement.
{"formula": "Sr3CaRh", "space_group": "C2/m", "property": "orbital make-up of the electronic states", "method": {"name": "r²SCAN, with Löwdin's projections of the states", "program": "our DFT code", "known_error": "In our tests on 61 crystals, our DFT code and VASP agreed within 0.05 eV on a centre and 1 point on a share nine times in ten, but another choice of orbitals often changes a share by 10 to 60% of itself, and typically moves a centre by 0.1 eV, or by 0.3 for an early metal's d and 0.7 for a metal's p."}, "notes": ["Our DFT code projects the states on free atoms' orbitals, made orthogonal by Löwdin's method, and our own script averages over energy, so counts and shares are approximate.", "A shell's centre is the mean energy of the middle 80% of its filled states, over all its element's atoms, and its marks are the means around their 10% and 90% points. Its count includes its share of the bonds, so a formally empty shell has one too.", "Energies are from the Fermi level, and states are counted down to −12 eV. A shell may have gaps between its marks, so its centre is a mean and needn't be a level. Weight in a distant band can pull a mark far out, and the centre too.", "Densities of states are of both spins, and are converged to about 5%, except beside narrow peaks and in dips. Those at the Fermi level are averaged over about 0.1 eV, so beside a steep edge they take in its tail.", "The rest of the states lies in shells that aren't named, such as most elements' outer s, or in no orbital, as between the atoms. Most metals' empty p shells aren't projected on, so their neighbours' counts and shares take in part of that weight.", "The empty d shells of Sr and Ca are projected on for the shares, and not for the counts.", "The d shells of Sr and Ca are wide enough to take in part of the neighbours' states, so their weight at the Fermi level can be too high."], "structure": {"cell": {"a": 12.841, "b": 9.652, "c": 8.882, "beta": 133.3}, "sites": [["Sr", "4i", 0.0506, 0, 0.3544], ["Sr", "8j", 0.2468, 0.2986, 0.7989], ["Ca", "4i", 0.455, 0, 0.7723], ["Rh", "4i", 0.2553, 0, 0.8678]], "relaxed_in": "r²SCAN", "starting_structure": "a calculated one from the Alexandria database"}, "values": {"filled_shells": {"Rh 4d": {"electrons_per_atom": 9.1, "centre_eV": -1.75, "lower_mark_eV": -2.0, "upper_mark_eV": -1.4}}, "states_at_the_fermi_level_per_eV_per_atom": 0.58, "mean_states_per_eV_per_atom_in_ranges_from_the_fermi_level": {"−1.5 to 0 eV": 0.66, "−0.3 to 0 eV": 0.57, "0 to 0.3 eV": 0.59, "0 to 1.5 eV": 1.01}, "shares_at_the_fermi_level_percent": {"Sr 4d": 58, "Ca 3d": 11, "Rh 4d": 7, "the rest": 25}, "states_at_the_fermi_level_per_eV_per_atom_of_its_element": {"Sr 4d": 0.56, "Ca 3d": 0.31, "Rh 4d": 0.19}}, "ground_state": {"method": "r²SCAN", "program": "our DFT code", "energy_above_hull_meV_per_atom": 28, "magnetic_order": "none"}, "notes_on_the_results": {"notes": ["Within 1.5 eV of the Fermi level the density of states, per eV and atom and averaged over about 0.1 eV, is highest (1.55) at the lower end of that range. Within 1.5 eV of the Fermi level it is lowest (0.47) at −0.90 eV."]}, "run_times": {"this_property": ["Our DFT code, r²SCAN single point with density of states, 2 runs (10 atoms, 6×6×6 k-mesh, 10×10×10 k-mesh for the density of states): 56 to 62 s each on 16 vCPUs (AMD EPYC).", "Of these, the runs added for the analysis of the shells (methods run: r²SCAN) used 15 vCPU-minutes.", "Of these, the runs added for the analysis of the Fermi level (methods run: r²SCAN) used 17 vCPU-minutes.", "A calculation may also rest on runs that weren't added for it."]}}